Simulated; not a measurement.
{"formula": "La3Ni2Si4", "space_group": "C2/m", "property": "plasma frequency and Fermi velocity", "method": {"name": "r²SCAN", "program": "The DFT code and BoltzTraP2 26.3.1", "known_error": "In our tests on 28 metals, its plasma frequencies missed the measured ones by 13% in the median and were mostly too high, most of all in the magnets Fe and FeSn, at 1.7 and 2.6 times the measured."}, "notes": ["BoltzTraP2 interpolated the bands from 2393 irreducible k-points. The sums over the Fermi surface are at 300 K, without spin–orbit coupling. The plasma frequency is Drude's, unscreened. All electrons are taken to have one mean free path λ, which isn't calculated. Correlations that make electrons heavier are left out."], "values": {"plasma_frequency_eV": 2.57, "rms_fermi_velocity_1e5_m_per_s": 3.05, "resistivity_times_mean_free_path_1e-16_ohm_m2": 24.8, "lowest_plasma_frequency_eV": 1.83, "highest_plasma_frequency_eV": 3.07, "resistivity_times_mean_free_path_along_best_axis_1e-16_ohm_m2": 18.6, "resistivity_times_mean_free_path_along_worst_axis_1e-16_ohm_m2": 43.6}, "structure": {"cell": {"a": 11.33, "b": 4.053, "c": 8.313, "beta": 97.15}, "sites": [["La", "2a", 0, 0, 0], ["La", "4i", 0.3365, 0, 0.3381], ["Ni", "4i", 0.3917, 0, 0.7223], ["Si", "4i", 0.0559, 0, 0.3811], ["Si", "4i", 0.28, 0, 0.9317]], "relaxed_in": "r²SCAN", "starting_structure": "a calculated one from the Alexandria database"}, "ground_state": {"method": "r²SCAN", "program": "dft", "energy_above_hull_meV_per_atom": 18, "magnetic_order": "none"}, "notes_on_the_results": {"notes": ["The plasma frequency is 3.07 eV along b, 2.66 at 6° from [10−1] and 1.83 at 23° from [101], with a root mean square of 2.57. On their own k-mesh, these sums have 0.57 states per eV and atom at the Fermi level.", "The resistivity times λ is 18.6 × 10⁻¹⁶ Ω m² along b, 22.5 at 11° from [10−1] and 43.6 at 23° from the normal to the ab plane, with a harmonic mean of 24.8."]}, "run_times": {"this_property": ["r²SCAN single point with band energies, 8 runs (9 atoms, 240 k-points): from 13 s (bands at 124 k-points) to 31 s (bands at 1,197 k-points) on 16 vCPUs (AMD EPYC), summing to 3.1 min.", "BoltzTraP2, band interpolation and Boltzmann transport, 4 runs (9 atoms, 6 bands): from 3 s (124 irreducible k-points) to 28 s (2,393 irreducible k-points) on 4 vCPUs (AMD EPYC), summing to 40 s.", "Together these used 53 vCPU-minutes."]}}